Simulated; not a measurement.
{"formula": "CsMgH3", "space_group": "R-3m", "property": "point defect", "of": {"defect": "Li on Mg's site", "site": ["Mg", "6c", 0, 0, 0.3791]}, "method": {"name": "HSE06 supercell at one k-point, with the atoms held where r²SCAN left them after a search in PBEsol, and corrected for its size", "program": "VASP 6.6.1, with our DFT code for the band gap and the permittivities, and pydefect 0.10.1 for the correction"}, "notes": ["This Li has no valence electron left to give once the defect's charge is −1, so at +1 the further holes are on the host's atoms. Only the nearest neighbours are listed, so longer bonds may be left out.", "The remaining notes are on the crystal's structure and ground state.", "The measured crystal that matches it was made under high pressure, and may be only metastable at normal pressure.", "The gap in r²SCAN is typically 20 to 30% too narrow, by our tests."], "caution": "Some of these results are doubtful; see the notes after them.", "structure": {"cell": {"a": 6.232, "c": 22.249}, "sites": [["Cs", "3a", 0, 0, 0], ["Cs", "6c", 0, 0, 0.2132], ["Mg", "3b", 0, 0, 0.5], ["Mg", "6c", 0, 0, 0.3791], ["H", "9e", 0.5, 0, 0], ["H", "18h", 0.1362, 0.8638, 0.5591]], "relaxed_in": "r²SCAN", "starting_structure": "a measured one, of the deuterated compound, from the Crystallography Open Database"}, "values": {"host_band_gap_eV": 3.67, "stable_charges": [1, -1], "transition_levels": [{"charges": "+1/-1", "above_valence_band_eV": 2.08, "below_conduction_band_eV": 1.6}]}, "ground_state": {"method": "r²SCAN", "program": "our DFT code", "energy_above_hull_meV_per_atom": 0, "magnetic_order": "none"}, "notes_on_the_results": {"notes": ["Charges from +1 to −1 were calculated, in a supercell of 60 atoms whose images lie 10.3 Å apart. There, at one mean-value k-point, away from Γ, VASP relaxed eleven defect structures with PBEsol, and then, with r²SCAN, the best at each charge that the defect held. A relaxation stops, often at its first step in the second functional, once it is predicted to gain under 4 meV more in the first or 8 meV in the second, and that gain is counted. One that runs out of steps may have up to 50 meV left. The size correction (after Kumagai and Oba) uses a static permittivity of 7.9. Of two sites it is on the one that is lowest at a charge of −1, by 0.20 eV in PBEsol. Its other charges were started only there, and on another site its levels may differ.", "VASP then ran HSE06 on three of the defect's structures and on the perfect cell, with the atoms held. Those are the states that were stable in r²SCAN or might become so, and the hybrid hasn't tested any other charge. The valence-band top is the perfect cell's highest level, moved by r²SCAN's step from its k-point to the true top, and the gap of 3.7 eV is HSE06's by our DFT code.", "As the Fermi level rises through the gap, the defect's charge goes from +1 to −1. (+1/−1) lies 2.08 eV above the valence-band top and 1.60 eV below the conduction-band bottom. It takes more than one electron at once (negative U), and there the charge 0 lies 0.82 eV higher.", "Counting from the valence-band top, the study from r²SCAN's energies, in the same gap, has (+1/−1) at 2.02 eV.", "At a charge of −1, it has 6 H at 2.06 to 2.27 Å, where Mg had 6 H at 2.01 to 2.07 Å. At a charge of +1, it has 4 H at 1.81 to 2.02 Å, where Mg had 6 H at 2.01 to 2.07 Å (of which 2 H are now 2.78 to 3.33 Å away), and lies 0.5 Å off the site, and one H atom has moved 3.2 Å off its site, and two H have formed a bond of 0.74 Å.", "HSE06 often makes so wide a gap too narrow, by a few tenths of an eV or, in the widest, by over 2 eV, so levels may lie further from one edge or both than is given, and one just inside the true gap may be missed.", "Another form of this crystal is 3 meV per atom lower, so this one may be unstable to a distortion that this supercell can't hold."], "on_the_method": {"known_error": "Only two deep acceptors' levels were checked, which were 0.06 and 0.13 eV deeper than measured."}}, "run_times": {"this_property": ["Our DFT code, r²SCAN single point (15 atoms, 49 k-points): 6 s on 4 vCPUs (Intel Xeon).", "Our DFT code, HSE06 single point with band energies (15 atoms, 25 k-points, bands at 2 k-points): 21 s on 16 vCPUs (AMD EPYC).", "Our DFT code, r²SCAN single point with band energies (15 atoms, 108 k-points, bands at 4 k-points): 10 s on 4 vCPUs (Intel Xeon).", "Our DFT code, r²SCAN DFPT Γ-point phonons, permittivity and Born charges with their ground state (15 atoms, 49 k-points, further k-points of its own for the field's response): 17 s on 16 vCPUs (AMD EPYC).", "pydefect, finite-size charge corrections, 12 runs: 2 to 3 s each on 4 vCPUs, summing to 31 s.", "Its runs, timed or not, include those on the perfect crystal, and the semilocal search for the defect's structures."]}}